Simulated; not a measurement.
{"material": "Fm-3m LaSb(100) on Pm-3m YZn(110)", "family": "joints between two conductors", "design": {"substrate": "YZn", "film": "LaSb", "fit": 1}, "method": "One abrupt interface between two stoichiometric slabs in vacuum, at 0 K, with the film strained to the substrate. Indices are on the axes of each space group's standard setting. Each crystal was relaxed beforehand in r²SCAN+rVV10 in VASP. The learned potential PET-MAD ranked its faces and endings, and with D3 chose the arrangement, and but for magnetic metals and some other magnets set the film's thinning and inner displacements and each slab's far face, which DFT holds as they are. r²SCAN+rVV10 in our DFT code (PAW, 480 eV, dipole correction) relaxed up to 6 Å on each side of the interface, and the same atoms of each slab alone, for up to three pairs of endings. The values are those of the pair with the highest work of separation less the cost of its two cuts, which is the potential's less what the bare slabs gain in DFT.", "check_against_measurements": {"summary": "The works were compared with published values for 30 pairs. The 6 pairs of solid elements, whose values rest on estimated surface energies, were 0.27 J/m² off (root mean square), but the 24 of a metal on a carbide, nitride or boride, mostly measured as liquid drops and then raised by 28% (the median by which the solid metals' calculated surface energies exceed their liquids' measured surface tensions), were 1.3 J/m² too high on average, and their differences hardly beat predicting none (1.15 against 1.26 J/m²). The work functions of 41 faces, nearly all of elements, were 0.31 eV off, and 0.11 eV too low on average. Works between other compounds, and the distance, are unchecked. About a fifth of the library was added after this comparison: most of its magnets, ordered alloys and semimetals, every crystal of over 24 atoms, and those with Pr, Nd or a noble gas.", "properties": {"work of separation": {"bar": "missed, with an error in a change of 1.18 J/m², against a bar of 0.45 and 1.44 for predicting no change", "least_change_taken_as_resolved": "1.45 J/m²"}, "contact potential": {"bar": "missed, with an error in a change of 0.41 eV, against a bar of 0.30 and 0.82 for predicting no change", "least_change_taken_as_resolved": "0.45 eV"}}}, "warnings": ["Nothing tests how far the two crystals would react in time, or whether this interface could be grown. Other faces, endings or oxygen contents can give very different values."], "caution": "Some of these results are doubtful; see the notes after them.", "substrate": {"formula": "YZn", "space_group": "Pm-3m", "lattice_lengths_A": [3.553, 3.553, 3.553], "face": "(110)", "cells_in_the_ending": 1, "outer_planes_before_relaxing": "YZn, YZn at 2.5 Å", "on_the_relaxed_bare_face": "each element's outermost atom lies at a depth of 0.0 Å for Y and 0.1 Å for Zn", "bare_work_function_eV": 3.75}, "film": {"formula": "LaSb", "space_group": "Fm-3m", "lattice_lengths_A": [6.539, 6.539, 6.539], "face": "(100)", "cells_in_the_ending": 1, "outer_planes_before_relaxing": "LaSb, LaSb at 3.3 Å", "on_the_relaxed_bare_face": "each element's outermost atom lies at a depth of 0.0 Å for Sb and 0.1 Å for La", "note": "The lattice lengths are the unstrained crystal's, and the bare levels the strained film's.", "bare_work_function_eV": 3.87}, "fit": "5 cells of LaSb(100) on 6 of YZn(110), with [031] along [1-10], in 107.1 Å² and 100 atoms; the film is strained by +3.1% and −2.8% in the plane and +0.2% along its normal", "values": {"work_of_separation_J_per_m2": 1.42, "shortest_distance_across_A": 2.84, "contact_potential_eV": 0.12}, "standard_errors": {}, "definitions": {"work_of_separation_J_per_m2": "The energy to part the interface into two relaxed slabs, with the film still strained.", "shortest_distance_across_A": "The shortest distance between an atom of the substrate and one of the film.", "contact_potential_eV": "The film's work function less the substrate's, on the bare faces that join."}, "search": ["the learned potential PET-MAD, with D3's dispersion, relaxed 32 placings, and has a work of separation of 1.51 J/m² for this one", "YZn ends, before relaxing and in one cell of its face, in YZn, YZn at 2.5 Å", "LaSb ends, before relaxing and in one cell of its face, in LaSb, LaSb at 3.3 Å"], "other_endings": [], "bonding": "shortest distance across 2.84 Å (Sb–Zn, the film's atom first); contacts within 1.17 times their covalent radii and 0.7 Å of both atoms' shortest: Sb–Zn 3.7 per nm² at 2.84–2.96 Å, Sb–Y 6.5 per nm² at 3.03–3.38 Å, La–Zn 5.6 per nm² at 3.23–3.53 Å, La–Y 5.6 per nm² at 3.45–3.72 Å", "structure": {"cell_A": [[0.0, 10.049, 0.0], [-10.659, 0.0, 0.0], [0.0, 0.0, 35.84]], "symbols": "Y Zn Y Zn Y Zn Y Zn Y Zn Y Zn Y Zn Y Zn Y Zn Y Zn Y Zn Y Zn Y Zn Y Zn Y Zn Y Zn Y Zn Y Zn Y Zn Y Zn Y Zn Y Zn Y Zn Y Zn Y Zn Y Zn Y Zn Y Zn Y Zn Y Zn La Sb La Sb La Sb La Sb La Sb La Sb La Sb La Sb La Sb La Sb La Sb La Sb La Sb La Sb La Sb La Sb La Sb La Sb La Sb La Sb", "substrate_atoms": 60, "positions_from_the_learned_potential_A": [[-7.11, 10.04, 6.59], [-5.33, 2.51, 6.64], [-7.1, 2.51, 9.08], [-5.33, 10.05, 9.03], [-7.11, 0.0, 11.57], [-5.33, 2.51, 11.57], [-7.15, 2.51, 14.2], [-5.31, 9.98, 14.06], [-7.17, 9.71, 16.46], [-5.52, 2.47, 16.68], [-7.11, 5.02, 6.59], [-5.33, 7.53, 6.64], [-7.1, 7.53, 9.08], [-5.33, 5.02, 9.03], [-7.11, 5.02, 11.57], [-5.33, 7.54, 11.57], [-7.11, 7.52, 13.96], [-5.33, 5.07, 14.17], [-7.13, 5.4, 16.67], [-5.16, 7.54, 16.33], [-3.56, 10.04, 6.59], [-1.78, 2.51, 6.64], [-3.55, 2.51, 9.08], [-1.77, 10.05, 9.03], [-3.55, 0.0, 11.57], [-1.78, 2.51, 11.57], [-3.67, 2.52, 14.05], [-1.79, 0.08, 14.07], [-3.55, 0.01, 16.61], [-1.94, 2.53, 16.32], [-3.56, 5.02, 6.59], [-1.78, 7.53, 6.64], [-3.55, 7.53, 9.08], [-1.77, 5.02, 9.03], [-3.55, 5.02, 11.57], [-1.78, 7.54, 11.57], [-3.45, 7.54, 14.06], [-1.77, 4.99, 14.18], [-3.55, 5.03, 16.67], [-1.59, 7.61, 16.68], [-0.0, 10.04, 6.59], [-8.88, 2.51, 6.64], [-10.66, 2.51, 9.08], [-8.88, 10.05, 9.03], [0.0, 0.0, 11.57], [-8.88, 2.51, 11.57], [-0.0, 2.55, 13.96], [-8.89, 0.01, 14.0], [-10.59, 0.36, 16.46], [-8.38, 2.58, 16.82], [-0.0, 5.02, 6.59], [-8.88, 7.53, 6.64], [-10.66, 7.53, 9.08], [-8.88, 5.02, 9.03], [0.0, 5.02, 11.57], [-8.88, 7.54, 11.57], [-10.62, 7.53, 14.2], [-8.88, 5.03, 14.07], [-10.63, 4.66, 16.68], [-9.38, 7.49, 16.82], [-5.69, 4.03, 29.09], [-8.88, 5.04, 29.25], [-8.87, 5.03, 25.96], [-5.69, 4.03, 25.93], [-5.65, 4.05, 22.69], [-8.89, 5.04, 22.75], [-8.88, 5.04, 19.69], [-5.6, 4.11, 19.16], [-1.42, 6.04, 29.09], [-4.62, 7.05, 29.25], [-4.61, 7.04, 25.96], [-1.42, 6.04, 25.93], [-1.45, 6.03, 22.69], [-4.63, 7.05, 22.68], [-4.67, 7.15, 19.5], [-1.51, 5.97, 19.17], [-3.55, 0.01, 29.09], [-6.75, 1.02, 29.25], [-6.74, 1.01, 25.96], [-3.56, 0.01, 25.93], [-3.55, 0.01, 22.77], [-6.77, 1.04, 22.7], [-6.73, 1.12, 19.58], [-3.56, 0.02, 19.61], [-9.95, 2.02, 29.09], [-2.49, 3.03, 29.25], [-2.48, 3.02, 25.96], [-9.95, 2.02, 25.93], [-9.95, 2.01, 22.7], [-2.48, 3.03, 22.68], [-2.44, 2.92, 19.51], [-9.94, 2.02, 19.16], [-7.82, 8.05, 29.09], [-0.35, 9.06, 29.25], [-0.35, 9.05, 25.96], [-7.82, 8.05, 25.93], [-7.81, 8.06, 22.7], [-0.35, 9.04, 22.7], [-0.38, 8.96, 19.58], [-7.83, 8.05, 19.16]], "relaxed_positions_A": [[-7.11, 10.04, 6.59], [-5.33, 2.51, 6.64], [-7.1, 2.51, 9.08], [-5.33, 10.05, 9.03], [-7.11, 0.0, 11.57], [-5.33, 2.51, 11.57], [-7.16, 2.51, 14.23], [-5.31, 9.98, 14.08], [-7.15, 9.69, 16.48], [-5.51, 2.5, 16.68], [-7.11, 5.02, 6.59], [-5.33, 7.53, 6.64], [-7.1, 7.53, 9.08], [-5.33, 5.02, 9.03], [-7.11, 5.02, 11.57], [-5.33, 7.54, 11.57], [-7.11, 7.52, 13.94], [-5.33, 5.08, 14.16], [-7.14, 5.39, 16.63], [-5.18, 7.53, 16.32], [-3.56, 10.04, 6.59], [-1.78, 2.51, 6.64], [-3.55, 2.51, 9.08], [-1.77, 10.05, 9.03], [-3.55, 0.0, 11.57], [-1.78, 2.51, 11.57], [-3.66, 2.52, 14.05], [-1.79, 0.08, 14.07], [-3.55, 0.01, 16.57], [-1.93, 2.54, 16.32], [-3.56, 5.02, 6.59], [-1.78, 7.53, 6.64], [-3.55, 7.53, 9.08], [-1.77, 5.02, 9.03], [-3.55, 5.02, 11.57], [-1.78, 7.54, 11.57], [-3.45, 7.53, 14.05], [-1.78, 4.98, 14.16], [-3.55, 5.03, 16.65], [-1.59, 7.56, 16.68], [-0.0, 10.04, 6.59], [-8.88, 2.51, 6.64], [-10.66, 2.51, 9.08], [-8.88, 10.05, 9.03], [0.0, 0.0, 11.57], [-8.88, 2.51, 11.57], [0.01, 2.54, 13.94], [-8.88, 0.0, 14.01], [-10.61, 0.37, 16.48], [-8.38, 2.6, 16.88], [-0.0, 5.02, 6.59], [-8.88, 7.53, 6.64], [-10.66, 7.53, 9.08], [-8.88, 5.02, 9.03], [0.0, 5.02, 11.57], [-8.88, 7.54, 11.57], [-10.61, 7.54, 14.23], [-8.88, 5.03, 14.04], [-10.63, 4.67, 16.63], [-9.38, 7.46, 16.87], [-5.69, 4.04, 29.1], [-8.88, 5.04, 29.27], [-8.88, 5.03, 25.98], [-5.69, 4.03, 25.94], [-5.65, 4.04, 22.69], [-8.88, 5.03, 22.78], [-8.88, 5.03, 19.7], [-5.61, 4.11, 19.16], [-1.42, 6.05, 29.1], [-4.62, 7.05, 29.27], [-4.61, 7.04, 25.98], [-1.43, 6.04, 25.94], [-1.46, 6.03, 22.69], [-4.63, 7.05, 22.7], [-4.68, 7.15, 19.49], [-1.5, 5.96, 19.16], [-3.56, 0.02, 29.1], [-6.75, 1.02, 29.27], [-6.75, 1.01, 25.98], [-3.56, 0.01, 25.94], [-3.55, 0.01, 22.75], [-6.76, 1.04, 22.73], [-6.69, 1.1, 19.57], [-3.55, 0.01, 19.59], [-9.95, 2.03, 29.1], [-2.49, 3.03, 29.27], [-2.48, 3.02, 25.98], [-9.95, 2.02, 25.94], [-9.94, 2.0, 22.68], [-2.47, 3.02, 22.7], [-2.43, 2.91, 19.49], [-9.91, 2.02, 19.2], [-7.82, 8.06, 29.1], [-0.36, 9.06, 29.27], [-0.35, 9.05, 25.98], [-7.82, 8.05, 25.94], [-7.82, 8.07, 22.68], [-0.35, 9.03, 22.73], [-0.42, 8.97, 19.57], [-7.85, 8.05, 19.2]], "largest_force_eV_per_A": 0.015}, "notes_on_the_results": {"warnings": ["LaSb has few states at its Fermi level, which its faces, strain or doping can therefore move, and it's calculated without spin–orbit coupling."]}, "run_times": ["structure search with the learned potential PET-MAD and D3 (100 atoms): 111 s on 16 vCPUs (AMD EPYC).", "r²SCAN+rVV10 relaxation of a slab in our DFT code, 3 runs (40 to 100 atoms): 36 to 258 s each on 16 vCPUs (AMD EPYC).", "r²SCAN+rVV10 single point of a slab in our DFT code (100 atoms): 256 s on 60 vCPUs (AMD EPYC).", "r²SCAN+rVV10 single point of a slab in our DFT code, 2 runs (40 to 60 atoms): 103 to 188 s each on 16 vCPUs (AMD EPYC)."]}